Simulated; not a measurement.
{"formula": "YPd4In2Al", "space_group": "R-3m", "property": "Bader charges", "method": {"name": "r²SCAN, with Bader's analysis of the density", "program": "our DFT code", "known_error": "In our tests on over 100 crystals, our DFT code's and VASP's mean charges of an element differed by 0.01 e in the median, and by about 0.3 e at most, in perchlorates, where our DFT code's match a calculation with all the electrons."}, "notes": ["Sites are numbered by element in the order of the structure's list, and are given only where an element's atoms differ by 0.05 e or more.", "A Bader charge is not an oxidation state: in a salt it's usually smaller, and in an alloy it also counts how the atoms share the space.", "Our own script averages the atoms' charges, and gives any maximum of the density on a bond between two like atoms of a non-metal or metalloid to those atoms.", "Electrons between the atoms, as in an electride, count as an atom's unless the density has a maximum there."], "structure": {"cell": {"a": 4.61, "c": 23.145}, "sites": [["Y", "3a", 0, 0, 0], ["Pd", "6c", 0, 0, 0.1308], ["Pd", "6c", 0, 0, 0.392], ["In", "6c", 0, 0, 0.25], ["Al", "3b", 0, 0, 0.5]], "relaxed_in": "r²SCAN", "starting_structure": "a calculated one from the Alexandria database"}, "values": {"mean_charges_e": {"Y": 1.74, "Pd": -1.04, "In": 0.38, "Al": 1.63}, "charges_of_unlike_sites_e": {"Pd1": -0.87, "Pd2": -1.2}, "mean_basin_volumes_Å3": {"Y": 14.5, "Pd": 21.0, "In": 17.8, "Al": 8.2}}, "ground_state": {"method": "r²SCAN", "program": "our DFT code", "energy_above_hull_meV_per_atom": 62, "magnetic_order": "none"}, "run_times": {"this_property": ["Our DFT code, r²SCAN single point with Bader charges (8 atoms, 784 k-points): 26 s on 4 vCPUs (AMD EPYC)."]}}